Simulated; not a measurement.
{"property": "migration barrier of a dopant or an impurity", "host": "CaF2", "host_structure": "fluorite-type", "guest": "Mo", "defect": "interstitial Mo", "charge": 2, "unpaired_electrons": 0, "choice_of_charge": "A rough first look in r²SCAN tried the charges +6, +5, +4, +3 and +2. This one was taken as the lowest of those over part of the gap. It needn't be the stable one at a given Fermi level.", "definition": "The highest point of the lowest path that was found on which the guest can travel without end in at least one direction, counted from the defect's lowest form (a form is a relaxed local minimum), at a fixed charge and spin. As for diffusion in equilibrium, the path needn't pass through that form, though a guest that starts there has to get out of it first. The guest may take a host atom's site while that atom stays beside it (within 3.3 Å for the lowest form, unless the path has a lower one, and about 4.7 Å on the way, or 0.3 Å more in the larger cell). It leaves out the energy to form the defect, and any trapping at others.", "method": "Plane-wave PAW DFT in our DFT code, on the host's r²SCAN lattice, with the supercell fixed and all atoms free. Forms were relaxed from many starts and joined by climbing-image elastic bands, in r²SCAN at 420 eV, in 81 sites with one mean-value k-point. The search then went on from its low forms and hops in 324 sites with the Γ point. In all it took 332 relaxations and 296 bands in r²SCAN. r²SCAN's barrier is from single points on the deciding structures, at 520 eV with one mean-value k-point. HSE06's adds to each of those the change from r²SCAN to HSE06 in the 81-site cell, where both relaxed the forms and the bands. HSE06 had no search of its own. The barrier has no spin polarisation. Single points at 420 eV, with the searches' k-points, then tested the lowest form and the highest saddle against r²SCAN's triplet and, if that lay under 2.5 eV above, against a start with opposite spins. Warnings about magnetism can come from those. A charged cell has a uniform background, and no correction, which would nearly cancel in a barrier. There is no zero-point, thermal, spin–orbit or added dispersion term.", "known_errors": "Against measured barriers of interstitials, r²SCAN missed 13 in covalent semiconductors, mostly silicon, by 0.11 eV on average (at worst 0.75 too low); 5 of H, Li and He in TiO₂, SnO₂ and In₂O₃ by 0.42 eV on average (at worst 1.15 too low); and 10 loosely measured ones, most in nitrides, by 0.43 eV on average (at worst 1.15 too low). HSE06 did about as well. None was of a halogen or in HfO₂, ZrO₂ or Al₂O₃, and a measured barrier can include trapping or be along a harder direction. The search can miss a lower form or path. A second one, with other random starts and twice the effort, moved 3 of 97 barriers by over 0.1 eV. VASP, on the same structures, came within 0.02 eV of 18 r²SCAN barriers of closed-shell defects in hosts with a gap, on average, and 0.11 at worst.", "doubts": ["Some of these results are doubtful; see the notes after them."], "migration_barrier_eV": {"r2SCAN": 4.08, "HSE06": 4.02}, "r2SCAN_barrier_is_for_travel": "in all three dimensions", "directions": {"about": "These are r²SCAN's as relaxed, and those by extent count from form A. Directions and planes are in the conventional cell, and stand for their equivalents, which together may span more dimensions than one path does. All but the lowest had a lighter search, and so are upper bounds.", "r2SCAN_barriers_by_extent_of_travel_eV": {"in all three dimensions": 4.08}}, "path": {"about": "Structures and energies here are r²SCAN's as relaxed, before the final single points, and energies count from form A. A letter stands for all of a form's copies by symmetry, and a hop may be taken either way. Up to five of the lowest forms are listed, with those on the path. Other atoms than those named may lie well off their sites.", "forms": {"A": {"r2SCAN_energy_eV": 0.0, "is": "Mo between the sites. Nearest to the guest are 8 F at 2.20 Å."}, "B": {"r2SCAN_energy_eV": 1.86, "is": "Mo on a site of Ca, with a displaced Ca atom 2.8 Å from it. Nearest to the guest are 8 F at 2.20 to 2.35 Å."}, "C": {"r2SCAN_energy_eV": 2.17, "is": "Mo between the sites, with a displaced F atom 3.8 Å from it. Nearest to the guest are 8 F at 2.19 to 2.28 Å."}, "D": {"r2SCAN_energy_eV": 3.31, "is": "Mo between the sites, with a displaced Ca atom 3.3 Å from it. Nearest to the guest are 4 F at 1.97 to 1.99 Å."}, "E": {"r2SCAN_energy_eV": 3.34, "is": "Mo 1.0 Å from a site of Ca, with a displaced Ca atom 2.9 Å from it. Nearest to the guest are 6 F at 2.05 to 2.21 Å."}, "F": {"r2SCAN_energy_eV": 3.68, "is": "Mo on a site of F, with a displaced F atom 2.0 Å from it. Nearest to the guest are 7 F at 2.04 to 2.27 Å."}, "G": {"r2SCAN_energy_eV": 3.74, "is": "Mo between the sites. Nearest to the guest are 6 F at 2.10 to 2.13 Å and 2 Ca at 2.60 Å."}, "H": {"r2SCAN_energy_eV": 3.8, "is": "Mo between the sites. Nearest to the guest are 6 F at 2.00 to 2.22 Å."}}, "hops": [{"hop": 1, "between": ["A", "C"], "largest_moves": "F by 2.6 Å, F by 2.4 Å and F by 2.3 Å", "r2SCAN_energies_along_it_eV": [0.0, 0.36, 1.28, 1.79, 2.18, 2.48, 2.68, 2.58, 2.39, 2.17]}, {"hop": 2, "between": ["C", "H"], "largest_moves": "F by 2.2 Å, F by 2.1 Å, F by 2.0 Å, Mo by 1.2 Å and F by 1.1 Å", "r2SCAN_energies_along_it_eV": [2.17, 2.3, 2.88, 3.36, 3.57, 3.61, 3.64, 3.88, 3.82, 3.8]}, {"hop": 3, "between": ["G", "H"], "largest_moves": "F by 1.1 Å and Mo by 1.0 Å", "r2SCAN_energies_along_it_eV": [3.74, 4.02, 4.08, 3.92, 3.83, 3.8], "is_the_highest": true, "its_moments_or_occupations_change_on_the_way": true}], "a_sequence_of_hops_that_repeats": [1, 2, 3, 3, 2, 1], "at_the_highest_saddle": "Nearest to the guest are 6 F at 2.04 to 2.25 Å and 1 Ca at 2.53 Å."}, "other_spins_with_energies_over_this_lowest_form": [{"unpaired_electrons": 2, "lowest_form_eV": {"r2SCAN_in_the_smaller_cell": 0.88}, "top_of_its_path_eV": {"r2SCAN_in_the_smaller_cell": 3.77}}, {"unpaired_electrons": 4, "lowest_form_eV": {"r2SCAN": 1.05, "HSE06": 1.06}, "top_of_its_path_eV": {"r2SCAN": 2.74, "HSE06": 2.74}}], "r2SCAN_as_relaxed_by_sites_in_the_supercell_eV": {"81": 4.36, "324": 4.08, "81, for the larger cell's form and saddle": 4.58}, "structures": {"about": "The cells are the host's r²SCAN ones. The atoms are those within 4.5 Å of the guest, in Å from it, as r²SCAN relaxed them. The saddle needn't lie beside the lowest form.", "space_group": "Fm-3m (225)", "conventional_cell_ang": [[5.439, 0.0, 0.0], [0.0, 5.439, 0.0], [0.0, 0.0, 5.439]], "supercell_ang": [[0.0, 0.0, 16.316], [16.316, 0.0, 0.0], [0.0, 16.316, 0.0]], "lowest_form": ["Mo 0.00 0.00 0.00", "F -1.27 1.27 1.27", "F -1.27 1.27 -1.27", "F 1.27 1.27 -1.27", "F 1.27 1.27 1.27", "F -1.27 -1.27 1.27", "F -1.27 -1.27 -1.27", "F 1.27 -1.27 -1.27", "F 1.27 -1.27 1.27", "Ca -2.94 0.00 0.00", "Ca 0.00 2.94 0.00", "Ca 0.00 0.00 -2.94", "Ca 0.00 0.00 2.94", "Ca 2.94 0.00 0.00", "Ca 0.00 -2.94 0.00"], "highest_saddle": ["Mo 0.00 0.00 0.00", "F -1.72 1.04 -0.36", "F -1.50 -1.46 0.26", "F 1.96 -0.19 0.78", "F 0.83 1.96 0.19", "F 1.08 0.36 -1.91", "F 0.89 -2.07 0.02", "Ca 0.28 -1.09 2.26", "F -1.25 0.51 2.34", "Ca -0.30 2.22 -1.71", "Ca 2.87 -0.89 -1.28", "F -1.45 0.66 -2.89", "Ca -2.91 -0.73 -1.43", "F 1.45 0.56 3.15", "F -1.42 -2.15 -2.57", "Ca 2.78 1.82 1.53", "F 1.40 -2.17 -2.66", "Ca -2.84 2.01 1.39", "F -1.33 3.54 -0.10", "Ca 0.01 -3.58 -1.42", "F -1.38 -2.31 2.96", "Ca -0.07 -0.84 -3.99", "F -4.19 0.59 0.03", "F 4.20 0.57 0.03", "F 1.65 -2.47 3.08", "F 1.34 3.30 2.64", "F 1.36 3.32 -2.67", "F -1.42 3.26 2.74"]}, "notes_on_the_results": {"doubts": ["r²SCAN's barrier changed by -0.50 eV from the smaller supercell to the larger, so it may not be converged in the cell's size.", "The program warned of excitonic_instability at the lowest form or on the highest hop, so an electronic state may not be the lowest.", "At the highest saddle the closed shell isn't the lowest electronic state. With opposite spins free to part, and no net moment, a single point is lower in r²SCAN by 0.16 eV; in HSE06, on r²SCAN's structure in the smaller cell, by 0.08 eV; in HSE06, at its own highest saddle in the smaller cell, by 0.08 eV. In r²SCAN a state with two unpaired electrons is 0.07 eV lower than the closed shell. The barrier as calculated is the closed shell's, and so may be too high, though another hop, which wasn't tested, could limit its fall.", "If the spin changes on the way, to 2 unpaired electrons, the barrier in r²SCAN in the smaller cell could be as low as 3.77 eV. The crossing between the spins wasn't calculated.", "If the spin changes on the way, to 4 unpaired electrons, the barrier in r²SCAN could be as low as 2.74 eV. The crossing between the spins wasn't calculated.", "If the spin changes on the way, to 4 unpaired electrons, the barrier in HSE06 could be as low as 2.74 eV. The crossing between the spins wasn't calculated."]}, "warnings_in_any_run_including_those_set_aside": {"cutoff_below_recommended": "The cutoff of 420 eV is below the recommended 500 eV.", "changed_orbitals": "An atom's p, d or f electrons moved to other orbitals or atoms between two SCF runs.", "neb_electronic_states": "The barrier may be based on energies from two different electronic states.", "barrier_in_doubt": "The path is highest at an end point, so it has no barrier, to the accuracy of force_tolerance.", "neb_end_point": "The last end point is at least 0.029 eV higher than another geometry on the same side of the energy maximum, so the barrier from this end point is underestimated.", "changed_spin": "The magnetic moment of an atom or the cell changed by 0.6 Bohr magnetons between two SCF runs.", "band_order_not_read": "Two electronic states cross at the path's highest point.", "excitonic_instability": "At the first end point and image 1: This calculation may have missed a lower-energy state that has a band gap or unpaired electrons.", "lost_moment": "An atom or the cell lost its initial magnetic moment."}, "run_times": ["a first look at one charge, with several r²SCAN relaxations side by side, in our DFT code (82 atoms): 441 s on 16 vCPUs (AMD EPYC).", "a stretch of the search, which is many r²SCAN relaxations and elastic bands, in our DFT code, 15 runs (82 to 325 atoms): 2,304 to 11,081 s each on 16 vCPUs (AMD EPYC).", "r²SCAN single point, in our DFT code, 12 runs (82 atoms): 13 to 37 s each on 16 vCPUs (AMD EPYC).", "r²SCAN single point, at the higher cutoff and on the finer mesh, in our DFT code, 6 runs (325 atoms): 154 to 401 s each on 16 vCPUs (AMD EPYC).", "relaxations in r²SCAN and then in HSE06, in our DFT code, 2 runs (82 atoms): 78 to 167 s each on 16 vCPUs (AMD EPYC).", "elastic bands in r²SCAN and then in HSE06, with their ends' relaxations, in our DFT code, 4 runs (82 atoms): 589 to 1,660 s each on 16 vCPUs (AMD EPYC).", "HSE06 single point, in our DFT code, 2 runs (82 atoms): 84 to 122 s each on 16 vCPUs (AMD EPYC).", "r²SCAN single points that test a closed shell against spin-polarised states, in our DFT code (325 atoms): 786 s on 16 vCPUs (AMD EPYC).", "r²SCAN and HSE06 single points that test a closed shell against spin-polarised states, in our DFT code, 2 runs (82 atoms): 432 to 593 s each on 16 vCPUs (AMD EPYC).", "a stretch of the search, which is many r²SCAN relaxations and elastic bands, in our DFT code, 2 runs (325 atoms): 475 to 6,065 s each on 32 vCPUs (AMD EPYC)."]}